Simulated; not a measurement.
{"formula": "Ba2MgPt3Ge4", "space_group": "P-4m2", "property": "electric field gradients and quadrupole couplings", "method": {"name": "r²SCAN", "program": "dft", "known_error": "These runs use's own PAW data, which differ from the ground state's."}, "notes": ["The gradients are for atoms at rest. Vzz is the tensor's principal value of largest size. A coupling is the size of eQVzz/h, for the isotope's tabulated quadrupole moment Q (Stone, IAEA, INDC(NDS)-0833, 2021). A site's number counts its element's sites in the structure's order.", "Spin–orbit coupling is left out, which can move the gradients at and beside Pt. In our tests it moved some heavy elements' by next to nothing, and Bi's in Bi₂Se₃ by over half."], "caution": "Some of these results are doubtful; see the notes after them.", "structure": {"cell": {"a": 4.519, "c": 10.529}, "sites": [["Ba", "2g", 0, 0.5, 0.2558], ["Mg", "1a", 0, 0, 0], ["Pt", "1b", 0.5, 0.5, 0], ["Pt", "2g", 0, 0.5, 0.6136], ["Ge", "1c", 0.5, 0.5, 0.5], ["Ge", "1d", 0, 0, 0.5], ["Ge", "2g", 0, 0.5, 0.8627]], "relaxed_in": "r²SCAN", "starting_structure": "a calculated one from the Alexandria database"}, "values": {"sites": {"Ba": {"Vzz_1e21_V_per_m2": 4.38, "asymmetry": 0.78, "isotope": "137Ba", "quadrupole_coupling_size_MHz": 25.0, "highest_NQR_line_MHz": 13.7}, "Mg": {"Vzz_1e21_V_per_m2": -0.17, "asymmetry": 0.0, "isotope": "25Mg", "quadrupole_coupling_size_MHz": 0.815, "highest_NQR_line_MHz": 0.244}, "Pt1": {"Vzz_1e21_V_per_m2": 7.88, "asymmetry": 0.0, "Vzz_axis": "along c"}, "Pt2": {"Vzz_1e21_V_per_m2": -2.32, "asymmetry": 0.86, "Vzz_axis": "along c (towards a neighbouring Ge)"}, "Ge1": {"Vzz_1e21_V_per_m2": -6.16, "asymmetry": 0.0, "isotope": "73Ge", "quadrupole_coupling_size_MHz": 29.2, "highest_NQR_line_MHz": 4.87}, "Ge2": {"Vzz_1e21_V_per_m2": -7.77, "asymmetry": 0.0, "isotope": "73Ge", "quadrupole_coupling_size_MHz": 36.8, "highest_NQR_line_MHz": 6.14}, "Ge3": {"Vzz_1e21_V_per_m2": -8.4, "asymmetry": 0.05, "isotope": "73Ge", "quadrupole_coupling_size_MHz": 39.8, "highest_NQR_line_MHz": 6.63}}}, "ground_state": {"method": "r²SCAN", "program": "dft", "energy_above_hull_meV_per_atom": 86, "magnetic_order": "none"}, "notes_on_the_results": {"notes": ["At Pt2, a coarser mesh of k-points changes the gradient by 16%.", "By Löwdin's projections in the DFT code, Pt1's d orbitals hold 9.07 electrons, and dxy + dx²−y² − (dxz + dyz)/2 − dz² is +0.01, with z along the axis of Vzz; Pt2's d orbitals hold 8.95 electrons, and dxy + dx²−y² − (dxz + dyz)/2 − dz² is −0.09, with z along the axis of Vzz. These counts move charge from anions to cations, so they compare only between sites with like neighbours, and to about 0.03 electron. A positive imbalance makes Vzz more positive, but uneven p orbitals, which aren't counted, often outweigh it.", "The gradient at Pt1 and Pt2 is what is left of large parts that cancel.", "At Ba, Mg, Ge1, Ge2 and Ge3, a coarser mesh of k-points may change the gradient by up to a quarter, or by 0.04 × 10²¹ V/m² where it is small.", "We haven't compared a gradient at Pt1 and Pt2 with measurement, so the known error doesn't cover it.", "Where the asymmetry is near 1, Vzz's sign and axis say little."]}, "run_times": {"this_property": ["r²SCAN single point with electric field gradients (10 atoms, 1,960 k-points): 66 s on 4 vCPUs (Intel Xeon).", "r²SCAN single point with electric field gradients on a coarser k-mesh as a check (10 atoms, 864 k-points): 2.0 min on 4 vCPUs (Intel Xeon).", "r²SCAN single point (10 atoms, 384 k-points): 32 s on 4 vCPUs (Intel Xeon).", "Together these used 15 vCPU-minutes."]}}